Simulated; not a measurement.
{"formula": "RbLaF4", "space_group": "Pnma", "property": "surface energy and band edges", "of": {"face": "(1 0 1)", "termination": "Rb, with F at 0.32 Å and F at 1.03 Å beneath it as cut"}, "method": {"name": "r²SCAN on a slab, with HSE06 for the band edges that are marked so", "program": "dft", "known_error": "In our tests on ten faces, ionisation energies were on average 0.4 eV off in HSE06 and 0.8 in r²SCAN, and up to 1.1 and 1.7 too low (MgO), and seven faces' affinities 0.3 and 0.4 eV off on average, and up to 0.9 and 1.2; the surface energy is untested."}, "notes": ["The band edges are the crystal's own, and leave out the face's states in the gap.", "The cut isn't flat, but goes round some atoms.", "The cut breaks 17.9 Rb–F (2.73 to 3.39 Å) and 6.0 La–F (2.50 Å) bonds per nm², for the two new faces together.", "The slab is bare and stoichiometric. A learned potential (PET-OMat) chose its cut and starting positions, from which r²SCAN relaxed it, with its middle held. A reconstruction may have been missed.", "The remaining notes are on the crystal's structure and ground state.", "The gap of a halide in r²SCAN is typically 25 to 35% too narrow, by our tests."], "caution": "Some of these results are doubtful; see the notes after them.", "structure": {"cell": {"a": 6.466, "b": 3.858, "c": 16.136}, "sites": [["Rb", "4c", 0.2237, 0.25, 0.2009], ["La", "4c", 0.2519, 0.25, 0.9413], ["F", "4c", 0.0957, 0.25, 0.8108], ["F", "4c", 0.1085, 0.25, 0.3692], ["F", "4c", 0.1344, 0.25, 0.5375], ["F", "4c", 0.4997, 0.25, 0.4436]], "relaxed_in": "r²SCAN", "starting_structure": "a measured one from the Crystallography Open Database", "slab": {"atoms": 72, "thickness_A": 18.0, "surface_cell": {"a": 3.86, "b": 17.38, "gamma": 90.0}}}, "values": {"surface_energy_J_per_m2": 0.54, "ionisation_energy_eV": 7.36, "electron_affinity_eV": 0.24, "ionisation_energy_hse06_eV": 8.42, "electron_affinity_hse06_eV": -0.7, "filled_surface_states_above_valence_top_eV": 0.44, "tensile_surface_stress_averaged_over_directions_N_per_m": 0.2, "outer_atoms_move_out_from_slab_middle_A": {"Rb": -0.13}}, "ground_state": {"method": "r²SCAN", "program": "dft", "energy_above_hull_meV_per_atom": 0, "magnetic_order": "none"}, "notes_on_the_results": {"notes": ["Relaxing forms new Rb–F bonds of 2.70 Å in place of severed ones.", "It moves F atoms by up to 2.1 Å, so the values are of a face that has rearranged, and may no longer end as it was cut.", "The gap is wider than any in our tests, so the band edges may be off by more than in those."]}, "run_times": {"this_property": ["The learned potential PET-OMat, first guess at the structure, which DFT may not use (24 atoms): 10 s on 4 vCPUs (Intel Xeon).", "The learned potential PET-OMat, screening and relaxations of candidate slabs, 4 runs: from 3.4 min (at most 128 atoms, 1 face) to 21 min (at most 128 atoms, 15 faces) on 16 vCPUs (AMD EPYC), summing to 34 min.", "r²SCAN relaxation in a fixed cell, 3 runs (cell with vacuum): from 33 s (24 atoms, 15 k-points, 4 steps) to 85 s (48 atoms, 5 k-points, 6 steps) on 4 vCPUs (Intel Xeon 6975P-C), summing to 2.7 min.", "r²SCAN relaxation in a fixed cell, 3 runs (cell with vacuum): from 17 s (72 atoms, 5 k-points, 5 steps) to 31 s (72 atoms, 5 k-points, 7 steps) on 16 vCPUs, summing to 74 s.", "r²SCAN single point, 9 runs: from 20 s (24 atoms, 8 k-points, cell with vacuum) to 2.7 min (48 atoms, 12 k-points, cell with vacuum) on 4 vCPUs (Intel Xeon), summing to 7.5 min.", "r²SCAN single point, 3 runs (cell with vacuum): from 36 s to 67 s (both of those: 72 atoms, 12 k-points) on 16 vCPUs, summing to 2.8 min.", "r²SCAN single point with band energies, 3 runs (cell with vacuum): from 44 s to 3.0 min (both of those: 72 atoms, 12 k-points, bands at 21 k-points) on 16 vCPUs, summing to 4.7 min.", "r²SCAN single point with band energies, 2 runs (24 atoms, bands at 1 k-point): 13 s (18 k-points) and 18 s (24 k-points) on 4 vCPUs (Intel Xeon).", "HSE06 single point with band energies (24 atoms, 18 k-points, bands at 5 k-points): 45 s on 16 vCPUs (Intel Xeon).", "HSE06 single point, 3 runs (cell with vacuum): from 52 s (24 atoms, 8 k-points) to 2.4 min (48 atoms, 4 k-points) on 16 vCPUs, summing to 4.2 min.", "Together these used 13 vCPU-hours.", "These runs were for 3 cuts of its faces together."]}}